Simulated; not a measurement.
{"formula": "CaMg2AsP", "space_group": "P3m1", "property": "lattice thermal conductivity", "of": {"temperature_K": 600}, "method": {"name": "the phonons' Boltzmann equation with three-phonon, four-phonon and isotope scattering, and wave-like tunnelling between branches, on forces from r²SCAN", "program": "The DFT code, phono3py 4.13 and FourPhonon 1.3, with our own scripts for the force constants", "known_error": "In our test of r²SCAN near 300 K on 44 crystals that are bonded in three dimensions, it lay typically 13% above single crystals' measured values and 50% above polycrystals', and one in ten was off by a factor of 2."}, "notes": ["As and P are ordered here on sites with like surroundings, over which a real sample may mix them at random. The conductivity is the ordered model's. Scattering by disorder is left out, so the disordered alloy's may be several times lower, above all where it mixes unlike masses.", "The conductivity is a mean over directions, for the perfect lattice as it is at 0 K, whether or not that survives to this temperature.", "The force constants were fitted to the forces in 166 randomly displaced supercells, with Born charges found by perturbation theory with r²SCAN.", "The strongest bonds set the cubic forces' share, which says little of a loosely held atom.", "The carriers' medians are weighted by the heat that each mode carries, and that of the free path needn't be the product of the other two. These medians follow whichever modes still carry the heat, so more scattering can raise them.", "Branches are counted from the lowest at each wavevector.", "The phonons' mesh has 2,601 wavevectors, and a listed mode's share of the heat is that of all its equivalent wavevectors together. The modes nearest Γ also stand for the longer waves that the mesh misses, so their shares, and those of the lowest frequencies, depend on the mesh.", "Tunnelling between branches is in the conductivity, and is left out of the shares of the heat and of the medians.", "An element's sites are numbered in the order in which the structure lists them.", "Wavevectors q are in the reciprocal axes of the conventional cell.", "The remaining notes are on the crystal's structure and ground state.", "The gap in r²SCAN is typically 20 to 30% too narrow, by our tests."], "values": {"conductivity_W_per_m_K": 2.8, "conductivity_by_axis_W_per_m_K": {"a": 3.1, "b": 3.1, "c": 2.2}, "isotopically_pure_conductivity_W_per_m_K": 2.9, "conductivity_in_100_nm_grains_W_per_m_K": 2.3, "conductivity_by_axis_within_one_100_nm_grain_W_per_m_K": {"a": 2.6, "b": 2.6, "c": 1.7}, "frequency_below_which_heat_is_carried_in_100_nm_grains_cm-1": {"50%": 90, "90%": 180}, "percent_of_heat_by_the_lowest_three_branches_in_100_nm_grains": 80, "lattice_thermal_diffusivity_mm2_per_s": 1.6, "isochoric_heat_capacity_MJ_per_m3_K": 1.8, "heat_carriers": {"median_free_path_nm": 13, "median_speed_km_per_s": 3.1, "median_lifetime_ps": 3.8, "percent_of_heat_capacity_that_carries_half_the_heat": 1.8}, "frequency_below_which_heat_is_carried_cm-1": {"50%": 82, "90%": 159}, "percent_of_heat_by_frequency_cm-1": {"0 to 20": 2, "20 to 40": 17, "40 to 60": 13, "60 to 80": 17, "80 to 100": 15, "100 to 120": 15, "120 to 140": 7, "140 to 160": 4, "160 to 180": 2, "180 to 200": 3, "over 200": 5}, "percent_of_heat_by_branch": {"1": 27, "2": 27, "3": 29, "4": 3, "5": 4, "6": 1, "7 to 15": 9}, "modes_that_carry_the_most_heat": [{"branch": 3, "at": "q = (1/17, 0, 0)", "equivalent_wavevectors": 6, "frequency_cm-1": 34, "speed_km_per_s": 6.3, "lifetime_ps": 15, "percent_of_heat": 3.3}, {"branch": 2, "at": "q = (1/17, 0, 1/9)", "equivalent_wavevectors": 6, "frequency_cm-1": 29, "speed_km_per_s": 3.8, "lifetime_ps": 43, "percent_of_heat": 3.1}, {"branch": 1, "at": "q = (1/17, 0, 0)", "equivalent_wavevectors": 6, "frequency_cm-1": 20, "speed_km_per_s": 3.6, "lifetime_ps": 33, "percent_of_heat": 2.4}, {"branch": 3, "at": "q = (0, 1/17, 1/9)", "equivalent_wavevectors": 6, "frequency_cm-1": 47, "speed_km_per_s": 6.1, "lifetime_ps": 11, "percent_of_heat": 2.0}, {"branch": 1, "at": "q = (1/17, 0, 1/9)", "equivalent_wavevectors": 6, "frequency_cm-1": 28, "speed_km_per_s": 3.6, "lifetime_ps": 29, "percent_of_heat": 1.8}, {"branch": 1, "at": "q = (0, 1/17, 1/9)", "equivalent_wavevectors": 6, "frequency_cm-1": 28, "speed_km_per_s": 3.6, "lifetime_ps": 23, "percent_of_heat": 1.5}, {"branch": 3, "at": "q = (0, 0, 1/9)", "equivalent_wavevectors": 2, "frequency_cm-1": 31, "speed_km_per_s": 5.8, "lifetime_ps": 22, "percent_of_heat": 1.5}, {"branch": 3, "at": "q = (1/17, 1/17, 1/9)", "equivalent_wavevectors": 12, "frequency_cm-1": 65, "speed_km_per_s": 5.8, "lifetime_ps": 5.2, "percent_of_heat": 1.4}], "heat_capacity_weighted_anharmonic_linewidth_percent_of_frequency": 2.6, "cubic_forces_at_classical_thermal_displacements_percent_of_harmonic": 25, "four_phonon_percent_of_heat_carrying_phonons_scattering": 10, "tunnelling_percent_of_conductivity": 5}, "structure": {"cell": {"a": 4.288, "c": 7.034}, "sites": [["Ca", "1a", 0, 0, 0], ["Mg", "1b", "1/3", "2/3", 0.3573], ["Mg", "1c", "2/3", "1/3", 0.626], ["As", "1b", "1/3", "2/3", 0.7464], ["P", "1c", "2/3", "1/3", 0.2509]], "relaxed_in": "r²SCAN", "starting_structure": "a calculated one from the Open Quantum Materials Database"}, "ground_state": {"method": "r²SCAN", "program": "dft", "energy_above_hull_meV_per_atom": 4, "magnetic_order": "none"}, "notes_on_the_results": {"notes": ["The conductivity would be 13% higher without four-phonon scattering, and 1% lower in the relaxation-time approximation.", "Our own correction for the longest sound waves, which phono3py's mesh samples poorly, gives 8% of the conductivity.", "The grains' walls are taken to scatter every phonon. The conductivity in grains includes 0.13 W/(m K) of tunnelling, which was calculated again with the walls' scattering added to the modes' widths. The values by axis within one grain include tunnelling.", "Tunnelling isn't calculated again for the mean values without four-phonon scattering and with one isotope of each element, but is held at 0.13 W/(m K).", "By the fitted force constants, the lowest optical mode at Γ is 138 cm⁻¹, moving the atoms mostly perpendicular to c, with 43% of its kinetic energy on As, 22% on P, 20% on Mg (14% on Mg1) and 15% on Ca; and the lowest mode of the waves that double the cell, at A, is 77 cm⁻¹, moving the atoms mostly perpendicular to c, with 67% of its kinetic energy on As and 22% on Mg (18% on Mg2). A mode can be low because its atoms are heavy, so these shares needn't show which atom is held most loosely.", "A separate calculation of its harmonic spectrum, by frozen waves, found no imaginary mode at its own wavevectors."]}, "run_times": {"this_property": ["Drawing of randomly displaced supercells: 1 s on 4 vCPUs (Intel Xeon).", "r²SCAN single point, 156 runs: from 8 s (20 atoms, 2×2×2 k-mesh) to 24 s (30 atoms, 12 k-points) on 4 vCPUs (AMD EPYC), summing to 40 min.", "r²SCAN single point, 14 runs (30 atoms): from 5 s (16 k-points) to 13 s (3×3×3 k-mesh) on 16 vCPUs, summing to 2.2 min.", "r²SCAN DFPT permittivity and Born charges with their ground state (5 atoms, 196 k-points, further k-points of its own for the field's response): 27 s on 4 vCPUs (AMD EPYC).", "phono3py and FourPhonon, phonon Boltzmann transport with three-phonon scattering and randomly sampled four-phonon processes, after a fit of force constants to given forces (5 atoms, 2,601 three-phonon q-points): 4.5 min on 16 vCPUs (AMD EPYC).", "Together these used 4.5 vCPU-hours."]}}